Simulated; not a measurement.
{"formula": "CsPd2Bi", "space_group": "Pmmn", "property": "relaxed structure and formation energy", "method": {"name": "r²SCAN+rVV10", "program": "dft"}, "notes": ["A learned potential took the relaxation's first steps, and DFT finished it. No distortion of lower symmetry was looked for, except any that an order of spins or orbitals brings, so the crystal may be unstable against one.", "The values with spin–orbit coupling rest on a further run, with no atom moved. All the others leave it out. In our tests on four compounds of Pb, formation energies lay 0.12 eV per atom below measured enthalpies on average without the coupling, and 0.03 below with it.", "The hull is built from a list of measured and predicted phases of these elements, in the same method. Most of those were relaxed by a learned potential and then loosely by DFT, which in a few left the potential's cell as it was.", "In our tests the cohesive energies of 22 transition metals missed by 0.4 eV per atom on average, and a compound carries its elements' errors in proportion.", "Without spin–orbit coupling, which lowers free atoms of Tl, Pb, Bi and Po, the cohesive energy is too high.", "The states at the Fermi level are averaged over about 0.1 eV.", "The formation energy is relative to bcc Cs, fcc Pd (ferromagnetic in r²SCAN+rVV10, unlike the real metal; the moments lower that metal by about 10 meV per Pd atom) and rhombohedral Bi.", "Our list of phases has no other structure of this formula, so none was compared."], "structure": {"origin_choice": 2, "cell": {"a": 4.736, "b": 7.347, "c": 6.895}, "sites": [["Cs", "2a", 0.25, 0.25, 0.1179], ["Pd", "4e", 0.25, 0.0616, 0.5848], ["Bi", "2b", 0.25, 0.75, 0.368]], "relaxed_in": "r²SCAN+rVV10", "before_relaxation": {"source": "a calculated one from the Alexandria database", "space_group": "Pmmn", "origin_choice": 2, "cell": {"a": 4.833, "b": 7.426, "c": 7.112}, "sites": [["Cs", "2a", 0.25, 0.25, 0.122], ["Pd", "4e", 0.25, 0.0619, 0.5832], ["Bi", "2b", 0.25, 0.75, 0.3696]]}}, "values": {"formation_energy_eV_per_atom": -0.319, "energy_above_hull_meV_per_atom": 35, "cohesive_energy_eV_per_atom": 3.37, "band_gap_eV": 0.0, "states_at_fermi_level_per_eV_per_atom": 0.56, "unenhanced_sommerfeld_coefficient_mJ_per_K2_per_mol_of_atoms": 1.31, "density_g_per_cm3": 7.68, "volume_Å3_per_atom": 29.99, "magnetic_order": "none", "formation_energy_with_spin_orbit_eV_per_atom": -0.293, "band_gap_with_spin_orbit_eV": 0.0, "states_at_fermi_level_with_spin_orbit_per_eV_per_atom": 0.47, "dimensions_of_bonding": 3, "is_polar": false, "nearest_neighbours_Å": {"Pd–Bi": 2.73, "Cs–Pd": 3.5}, "neighbours": {"Cs": "8 Pd (2 at 3.50, 4 at 3.88 and 2 at 3.93 Å) and 4 Bi (2 at 4.06 and 2 at 4.10 Å) [2 more Bi at 4.26 Å]", "Pd": "3 Bi (1 at 2.73 and 2 at 2.76 Å), 3 Pd (1 at 2.77 and 2 at 2.79 Å) and 4 Cs (1 at 3.50, 2 at 3.88 and 1 at 3.93 Å)", "Bi": "6 Pd (2 at 2.73 and 4 at 2.76 Å) and 4 Cs (2 at 4.06 and 2 at 4.10 Å) [2 more Cs at 4.26 Å]"}, "lowest_mixture_of_other_formulas": [{"formula": "Pd5Bi", "space_group": "C2/m", "share_of_atoms": 0.529, "formation_energy_eV_per_atom": -0.207, "structure_is_from": "Alexandria"}, {"formula": "Cs2PdBi2", "space_group": "Cmcm", "share_of_atoms": 0.294, "formation_energy_eV_per_atom": -0.508, "structure_is_from": "the Materials Project"}, {"formula": "Cs3Bi", "space_group": "Fm-3m", "share_of_atoms": 0.176, "formation_energy_eV_per_atom": -0.538, "structure_is_from": "the Materials Project"}], "energy_above_that_mixture_meV_per_atom": 35}, "notes_on_the_results": {"notes": ["The relaxed crystal is itself among the listed phases, one from Alexandria.", "No lower state came from starting with parallel spins."], "on_the_method": {"known_error": "On compounds with a large volume per atom in our tests, it missed measured formation enthalpies by 0.06 eV per atom and volumes by 1.7% on average. Its competing phases and elements may have used any of our builds. Put on one zero, their energies agreed within 0.13 meV per atom in nine of ten, but about one magnetic run in fifty ended in another state."}}, "run_times": {"relaxation_and_ground_state": ["The learned potential PET-MAD, first guess at the structure, which DFT may not use (8 atoms): 13 s on 4 vCPUs (AMD EPYC).", "r²SCAN+rVV10 single point, 4 runs (8 atoms): from 6 s (144 k-points, light settings) to 11 s (144 k-points, spin-polarised, light settings) on 4 vCPUs (AMD EPYC), summing to 34 s.", "r²SCAN+rVV10 single point (8 atoms, 400 k-points): 8 s on 16 vCPUs (AMD EPYC).", "r²SCAN+rVV10 relaxation, 2 runs (8 atoms): 7 s (144 k-points, 5 steps) and 7 s (400 k-points, 4 steps) on 16 vCPUs (AMD EPYC).", "r²SCAN+rVV10 single point with band energies (8 atoms, 180 k-points, bands at 176 k-points): 9 s on 16 vCPUs (AMD EPYC).", "r²SCAN+rVV10 single point with density of states (8 atoms, 72 k-points, 576-point k-mesh for the density of states): 10 s on 16 vCPUs (AMD EPYC).", "r²SCAN+rVV10+SOC single point with density of states (8 atoms, 72 k-points, 576-point k-mesh for the density of states): 15 s on 16 vCPUs (AMD EPYC).", "Together these used 18 vCPU-minutes."]}}